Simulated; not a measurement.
{"formula": "WO3", "space_group": "P6/mmm", "property": "dielectric response", "method": {"name": "r²SCAN perturbation theory, at 0 K", "program": "dft", "known_error": "In our tests against measurements, in r²SCAN, electronic permittivities over 5, in transition metals' compounds, were typically 16% too high (12 crystals)."}, "notes": ["In our tests on crystals that have gaps under 1.5 eV and no Pb or Bi, the electronic permittivity was up to 40% off.", "The indices and the reflectance, at normal incidence, hold well below the gap and above the vibrations, and the polarisability is by Clausius and Mossotti's relation. A single permittivity is a mean over directions, and the single index and the reflectance follow from the mean electronic permittivity. The principal indices are listed lowest first, and the birefringence is their spread.", "Tensors have x along a and y in the plane of a and b, and a Born tensor is that of the atom at its site's listed position, with a row for each direction of the field. An element's sites are numbered in the structure's order.", "The listed frequencies are harmonic, at Γ and transverse, with each degenerate set given once, and a negative one is imaginary. Stability away from Γ wasn't calculated.", "The values leave out spin–orbit coupling."], "caution": "The crystal's structure or ground state is in some doubt; see the notes after the results.", "values": {"static_permittivity": null, "electronic_permittivity": 6.72, "ionic_permittivity": null, "refractive_index": 2.59, "principal_refractive_indices": [2.546, 2.546, 2.683], "birefringence": 0.136, "reflectance_below_the_gap": 0.197, "electronic_polarisability_Å3_per_formula_unit": 9.35, "static_permittivity_tensor": null, "electronic_permittivity_tensor": [[6.48, 0, 0], [0, 6.48, 0], [0, 0, 7.2]], "born_charges_e": [{"site": "W", "mean": 11.9, "tensor": [[8.44, 0, 0], [0, 14.49, 0], [0, 0, 12.78]]}, {"site": "O1", "mean": -4.18, "tensor": [[-1.2, 0, 0], [0, -1.96, 0], [0, 0, -9.4]]}, {"site": "O2", "mean": -3.86, "tensor": [[-8.57, 0, 0], [0, -1.31, 0], [0, 0, -1.69]]}], "infrared_active_frequencies_cm-1": [-313, -250, 185, 299, 411, 560, 573], "permittivity_that_each_adds": null, "other_optical_frequencies_cm-1": [-185, -171, 90, 148, 231, 334, 341, 343, 376, 407, 496, 506, 557, 675, 988], "highest_polar_longitudinal_frequency_cm-1": 925}, "measured": ["Measured on WO3 (P21/c): electronic permittivity 5 (300 K).", "Measured on WO3 (P21/c): refractive index 2.3.", "Measured on WO3 (P21/c): refractive index 2.5 (single crystal, 298 K, mean of principal indices, modified Chaulnes method).", "Measured on WO3 (P21/c): size of the birefringence 0.42 (single crystal, 298 K, maximum birefringence, modified Chaulnes method)."], "structure": {"cell": {"a": 7.381, "c": 3.797}, "sites": [["W", "3f", 0.5, 0, 0], ["O", "3g", 0.5, 0, 0.5], ["O", "6l", 0.2142, 0.4284, 0]], "relaxed_in": "r²SCAN", "starting_structure": "a calculated one from the Materials Project"}, "ground_state": {"method": "r²SCAN", "program": "dft", "energy_above_hull_meV_per_atom": 48, "magnetic_order": "none"}, "notes_on_the_results": {"notes": ["The static permittivity is too unsure to count as a result. A vibration at Γ is imaginary, at 313i cm⁻¹, so in r²SCAN the crystal would distort, unless zero-point motion or heat holds it. The ions' response holds only at a minimum. Moving the atoms along the vibration at 313i cm⁻¹ would lower the space group to P6mm. From the electrons and the real vibrations alone, the static permittivity would be 13.0 in the plane of a and b and 12.1 along c, with a mean of 12.7.", "The lowest optical vibration's kinetic energy is 79% O and 21% W, and the highest one's 100% O.", "By site, the lowest vibration's kinetic energy is 46% O2, 34% O1 and 21% W.", "The structure's symmetry forbids piezoelectricity.", "The remaining notes are on the crystal's structure and ground state.", "The crystal lies 48 meV per atom above another structure of this formula, a measured one (COD 2106293) in space group P-1.", "At its size, the gap in r²SCAN is typically 20 to 40% too narrow, by our tests, and can be under half the real one."]}, "run_times": {"this_property": ["r²SCAN DFPT Γ-point phonons, permittivity and Born charges with their ground state (12 atoms, 112 k-points, 396-point k-mesh for the density and further k-points of its own for the field's response): 42 s on 16 vCPUs (AMD EPYC)."]}}